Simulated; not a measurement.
{"formula": "Ba2Rh3PtSn4", "space_group": "P-4m2", "property": "Mössbauer parameters", "of": {"nucleus": "119Sn"}, "method": {"name": "r²SCAN", "program": "dft", "known_error": "In our tests its isomer shifts missed 27 measured ones by 0.12 mm/s on average, and its splittings were typically a quarter off, and too large for tin(II)."}, "notes": ["The parameters are for atoms at rest. Velocities are for the γ ray of 23.87 keV. The splitting has the sign of eQVzz, for the excited level's tabulated quadrupole moment Q of −132 mb (Stone, IAEA, INDC(NDS)-0833, 2021). A site's number counts its element's sites in the structure's order.", "The isomer shift is against CaSnO₃ or SnO₂, from the density at the nucleus by a straight line that is fitted to the measured shifts of 27 sites. How well it ranks similar crystals hasn't been tested.", "Spin–orbit coupling is left out, which can move the gradients at and beside Pt and Sn. In our tests it moved some heavy elements' by next to nothing, and Bi's in Bi₂Se₃ by over half."], "structure": {"cell": {"a": 4.712, "c": 10.648}, "sites": [["Ba", "2g", 0, 0.5, 0.2438], ["Rh", "1a", 0, 0, 0], ["Rh", "2g", 0, 0.5, 0.6248], ["Pt", "1b", 0.5, 0.5, 0], ["Sn", "1c", 0.5, 0.5, 0.5], ["Sn", "1d", 0, 0, 0.5], ["Sn", "2g", 0, 0.5, 0.879]], "relaxed_in": "r²SCAN", "starting_structure": "a calculated one from the Alexandria database"}, "values": {"sites": {"Sn1": {"isomer_shift_mm_per_s": 1.87, "quadrupole_splitting_mm_per_s": 0.67, "Vzz_1e21_V_per_m2": -8.04, "asymmetry": 0, "Vzz_axis": "along c"}, "Sn2": {"isomer_shift_mm_per_s": 1.87, "quadrupole_splitting_mm_per_s": 0.66, "Vzz_1e21_V_per_m2": -8.0, "asymmetry": 0, "Vzz_axis": "along c"}, "Sn3": {"isomer_shift_mm_per_s": 1.79, "quadrupole_splitting_mm_per_s": 0.52, "Vzz_1e21_V_per_m2": -6.07, "asymmetry": 0.39, "Vzz_axis": "along c (towards a neighbouring Rh)"}}, "mean_isomer_shift_mm_per_s": 1.83}, "ground_state": {"method": "r²SCAN", "program": "dft", "energy_above_hull_meV_per_atom": 48, "magnetic_order": "none"}, "notes_on_the_results": {"notes": ["By Löwdin's projections, Sn1's valence shell holds 1.37 s and 2.56 p electrons, of which the p orbital along the axis of Vzz holds 0.93 electrons, and the two across it 0.82 each on average; Sn2's valence shell holds 1.37 s and 2.55 p electrons, of which the p orbital along the axis of Vzz holds 0.93 electrons, and the two across it 0.81 each on average; Sn3's valence shell holds 1.36 s and 2.67 p electrons, of which the p orbital along the axis of Vzz holds 0.93 electrons, and the two across it 0.87 each on average. These counts move charge from anions to cations, so they compare only between sites with like neighbours, and to about 0.03 electron. In our tests an imbalance of under 0.2 electron followed the gradient poorly. In a few test crystals an s electron was worth about +3.6 mm/s of shift, and a p electron −0.4."]}, "run_times": {"this_property": ["r²SCAN single point with electric field gradients (10 atoms, 1,620 k-points): 24 s on 16 vCPUs (AMD EPYC).", "r²SCAN single point with electric field gradients (10 atoms, 768 k-points): 55 s on 4 vCPUs (AMD EPYC).", "r²SCAN single point (10 atoms, 384 k-points): 48 s on 4 vCPUs (AMD EPYC).", "Together these used 13 vCPU-minutes."]}}